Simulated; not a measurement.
{"formula": "TiV12Mo6", "space_group": "P-1", "property": "Bader charges", "method": {"name": "r²SCAN, with Bader's analysis of the density", "program": "our DFT code", "known_error": "In our tests on over 100 crystals, our DFT code's and VASP's mean charges of an element differed by 0.01 e in the median, and by about 0.3 e at most, in perchlorates, where our DFT code's match a calculation with all the electrons."}, "notes": ["Sites are numbered by element in the order of the structure's list, and are given only where an element's atoms differ by 0.05 e or more.", "A Bader charge is not an oxidation state: in a salt it's usually smaller, and in an alloy it also counts how the atoms share the space.", "Our own script averages the atoms' charges, and gives any maximum of the density on a bond between two like atoms of a non-metal or metalloid to those atoms.", "Electrons between the atoms, as in an electride, count as an atom's unless the density has a maximum there."], "caution": "The crystal's structure or ground state is in some doubt; see the notes after the results.", "values": {"mean_charges_e": {"Ti": 0.95, "V": 0.31, "Mo": -0.78}, "charges_of_unlike_sites_e": {"V1": 0.26, "V2": 0.41, "V3": 0.28, "V4": 0.36, "V5": 0.45, "V6": 0.12, "Mo1": -0.6, "Mo2": -1.02, "Mo3": -0.72}, "mean_basin_volumes_Å3": {"Ti": 10.9, "V": 12.4, "Mo": 18.2}}, "structure": {"cell": {"a": 5.078, "b": 6.766, "c": 7.929, "alpha": 84.52, "beta": 86.9, "gamma": 82.73}, "sites": [["Ti", "1a", 0, 0, 0], ["V", "2i", 0.0513, 0.3185, 0.7856], ["V", "2i", 0.1643, 0.9442, 0.3658], ["V", "2i", 0.2581, 0.58, 0.9509], ["V", "2i", 0.3221, 0.897, 0.7341], ["V", "2i", 0.4271, 0.525, 0.3127], ["V", "2i", 0.4853, 0.8349, 0.1008], ["Mo", "2i", 0.1033, 0.6358, 0.581], ["Mo", "2i", 0.2155, 0.2649, 0.1551], ["Mo", "2i", 0.3671, 0.2094, 0.5307]], "relaxed_in": "r²SCAN", "starting_structure": "a calculated one from the Alexandria database"}, "ground_state": {"method": "r²SCAN", "program": "our DFT code", "energy_above_hull_meV_per_atom": 26, "magnetic_order": "ferromagnetic"}, "notes_on_the_results": {"notes": ["The remaining notes are on the crystal's structure and ground state.", "DFT often gives a metal weak moments that the real one lacks, so this one's may not be real."]}, "run_times": {"this_property": ["Our DFT code, r²SCAN single point with Bader charges (19 atoms, 384 k-points, spin-polarised): 5.4 min on 16 vCPUs (AMD EPYC)."]}}